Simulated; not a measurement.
{"material": "ZrO2 with Sc on 6.25% of the cation sites and V on 6.25% of the cation sites, stress-free", "wanted": "its permittivity, stiffness and piezoelectric constants", "series": ["ZrO2 with 2 Sc on cation sites and 2 X on cation sites, in a cell of 32 formula units, stress-free: the element X changes", "Fluorite oxides with 2 Sc on cation sites and 2 V on cation sites, in a cell of 32 formula units, stress-free: the host changes", "ZrO2 with 2 X on cation sites and 2 V on cation sites, in a cell of 32 formula units, stress-free: the element X changes", "ZrO2 with n Sc on cation sites and n V on cation sites, in a cell of 32 formula units, stress-free: the number n changes"], "method": "Plane-wave PAW DFT in our DFT code, at 0 K, in a neutral periodic cell of 32 formula units, Zr28Sc2V2O64, with a smooth cutoff centred at 570 eV (510 in HSE06). Structures were searched with the learned potential PET-MAD, and relaxed on the forces of r²SCAN+rVV10. The cations are in one fixed quasi-random arrangement. The search for the tetragonal phase leans against forms in which Hf and Zr lose their eighth bond, so such a form can lie lower. The cell's edges are relaxed and its angles held, but for the monoclinic one. Values in r²SCAN, PBEsol, LDA and HSE06 are each relaxed again in that functional, on its own lattice. Gaps are between the last filled and the first empty level on four k-points that include Γ, after a search for lower electronic states. Optical permittivities and Born charges are by perturbation theory, on k-points that our DFT code refines. The ions' harmonic response, the stiffness and the Berry phases are by finite differences on the k-point (¼, ¼, ¼), and in HSE06 on those four points.", "definitions": "Permittivities are relative and at fixed strain, stiffnesses are at fixed field, and piezoelectric constants are the proper ones. All are those of one domain, with no part from moving walls, hopping defects or a change of phase. Axes 1, 2 and 3 are x, y and z, which lie along or near each cell's a, b and c. In the polar phase a is the long axis, and c points along the polarisation as counted from the fluorite structure. The tetragonal phase has a cell like the fluorite's, and its fourfold axis is that of its largest shift, which is usually a. d33f is along c, with the plane across it clamped. A mean is a third of the trace. The effective polar frequency is that at which one vibration with all the Born charges' strength would give the ions' part of the permittivity. The shifts are means along axis 3, for a field or a strain along it, and linearity is tested only there. Coordinations are Hoppe's effective ones.", "known_errors": ["Mean errors of r²SCAN+rVV10 against measurements at room temperature, with marks that were set beforehand: monoclinic and polar fluorites' static permittivity, 17% on 4 values (mark 25%); bulk yttria-stabilised zirconia's static permittivity, 21% on 4 values (mark 20%) and 44% on 1 change with doping, which misses; doped tetragonal and cubic films' static permittivity, 41% on 6 values (mark 25%), which misses; yttria-stabilised zirconia's optical permittivity, 9% on 1 value (mark 10%).", "For HfO2 and its alloys alone, the sizes were off by these amounts: static permittivity −31 to +145% (8 values).", "For ZrO2 and its alloys alone, the sizes were off by these amounts: static permittivity −11 to +27% (6 values); optical permittivity +9% (1 value).", "Laboratories differ by up to about half on these permittivities. Stiffnesses, piezoelectric constants, strained films and uncompensated vacancies weren't checked against measurements.", "Against denser k-meshes, in one or two doped cells, the semilocal permittivities, stiffnesses and e33 moved by 0.2% at most, and the shears' e by under 2%, but the one k-point splits tetragonal HfO2's two equal principal values by up to 6%.", "In 16 polar cells VASP, along our DFT code's patterns of shifts, differed on average by 2.9% in the ions' part of ε33, 3.7% in e33 and 0.6% in C33.", "In 3 doped hafnias, the standard deviation between two or three quasi-random arrangements was 0 to 2% in the monoclinic phase's mean static permittivity, 1 to 5% in the polar one's, 18 to 39% in the tetragonal one's and 7 to 43% in e33.", "In 5 doped zirconias, the standard deviation between two or three quasi-random arrangements was 0 to 1% in the monoclinic phase's mean static permittivity, 1 to 10% in the polar one's, 2 to 7% in the tetragonal one's and 3 to 32% in e33."], "doubts": ["Some of these results are doubtful; see the notes after them."], "phases": {"polar orthorhombic (Pca2₁)": {"mean_static_permittivity": {"r²SCAN+rVV10": 32.2, "r²SCAN": 32.5, "PBEsol": 36.2, "LDA": 34.7, "HSE06": 31.3}, "static_permittivity_11_22_33": {"r²SCAN+rVV10": [24.3, 33.4, 38.9], "r²SCAN": [23.1, 35.3, 39.0], "PBEsol": [31.6, 35.6, 41.4], "LDA": [35.5, 31.3, 37.5], "HSE06": [22.2, 34.5, 37.3]}, "mean_optical_permittivity": {"r²SCAN+rVV10": 5.21, "r²SCAN": 5.16, "PBEsol": 5.71, "LDA": 5.75, "HSE06": 4.74}, "e33_C_per_m2": {"r²SCAN+rVV10": -2.24, "r²SCAN": -1.8, "PBEsol": -2.29, "LDA": -2.3, "HSE06": -1.52}, "e31_C_per_m2": {"r²SCAN+rVV10": -2.55, "r²SCAN": -2.31, "PBEsol": -3.18, "LDA": -2.44, "HSE06": -2.14}, "e32_C_per_m2": {"r²SCAN+rVV10": -2.6, "r²SCAN": -2.26, "PBEsol": -2.79, "LDA": -2.63, "HSE06": -2.0}, "e15_C_per_m2": {"r²SCAN+rVV10": -0.47, "r²SCAN": -0.48, "PBEsol": -0.61, "LDA": 0.35, "HSE06": -0.47}, "e24_C_per_m2": {"r²SCAN+rVV10": 0.72, "r²SCAN": 0.69, "PBEsol": 0.77, "LDA": 0.77, "HSE06": 0.6}, "d33_pm_per_V": {"r²SCAN+rVV10": -3.5, "r²SCAN": -2.5, "PBEsol": -3.2, "LDA": -3.6, "HSE06": -2.0}, "d31_pm_per_V": {"r²SCAN+rVV10": -6.7, "r²SCAN": -6.7, "PBEsol": -10.5, "LDA": -5.4, "HSE06": -6.6}, "d32_pm_per_V": {"r²SCAN+rVV10": -4.4, "r²SCAN": -3.7, "PBEsol": -4.7, "LDA": -4.6, "HSE06": -3.0}, "d15_pm_per_V": {"r²SCAN+rVV10": -9.1, "r²SCAN": -10.8, "PBEsol": -13.0, "LDA": 8.1, "HSE06": -11.8}, "d24_pm_per_V": {"r²SCAN+rVV10": 9.4, "r²SCAN": 9.0, "PBEsol": 11.1, "LDA": 10.6, "HSE06": 7.5}, "d33f_pm_per_V": {"r²SCAN+rVV10": -6.46, "r²SCAN": -5.22, "PBEsol": -6.95, "LDA": -6.62, "HSE06": -4.28}, "C11_C22_C33_GPa": {"r²SCAN+rVV10": [279, 356, 366], "r²SCAN": [262, 358, 369], "PBEsol": [255, 338, 349], "LDA": [311, 354, 350], "HSE06": [253, 369, 379]}, "C23_C13_C12_GPa": {"r²SCAN+rVV10": [120, 83, 107], "r²SCAN": [125, 80, 104], "PBEsol": [115, 79, 97], "LDA": [113, 92, 117], "HSE06": [129, 76, 103]}, "C44_C55_C66_GPa": {"r²SCAN+rVV10": [73, 55, 90], "r²SCAN": [70, 46, 81], "PBEsol": [67, 54, 86], "LDA": [72, 62, 94], "HSE06": [71, 40, 77]}, "Hill_bulk_and_shear_moduli_GPa": {"r²SCAN+rVV10": [177, 86], "r²SCAN": [175, 80], "PBEsol": [166, 81], "LDA": [183, 88], "HSE06": [175, 77]}, "gap_eV": {"r²SCAN+rVV10": 2.21, "r²SCAN": 2.29, "PBEsol": 1.9, "LDA": 1.76, "HSE06": 3.66}, "lattice_constants_A": {"r²SCAN+rVV10": [5.298, 5.037, 5.075], "r²SCAN": [5.323, 5.049, 5.089], "PBEsol": [5.28, 5.026, 5.063], "LDA": [5.22, 4.988, 5.023], "HSE06": [5.313, 5.034, 5.076]}, "what_explains_them_in_r²SCAN+rVV10": {"volume_per_cation_site_A3": 33.86, "density_g_per_cm3": 5.777, "by_element": {"Sc": {"coordination": 6.3, "bond_A": 2.138, "bader_charge_e": 2.14, "mean_born_charge_e": 4.14, "shift_against_O_pm_per_MV_per_cm": 1.27, "shift_against_O_pm_per_percent_of_strain": -1.49}, "Zr": {"coordination": 6.4, "bond_A": 2.132, "bader_charge_e": 2.69, "mean_born_charge_e": 5.41, "shift_against_O_pm_per_MV_per_cm": 1.47, "shift_against_O_pm_per_percent_of_strain": -1.51}, "V": {"coordination": 4.7, "bond_A": 1.84, "bader_charge_e": 2.36, "mean_born_charge_e": 5.71, "shift_against_O_pm_per_MV_per_cm": 1.1, "shift_against_O_pm_per_percent_of_strain": -1.05}, "O": {"coordination": 3.1, "bond_A": 2.101, "bader_charge_e": -1.32, "mean_born_charge_e": -2.68}}, "largest_shear_stress_that_the_held_shape_leaves_GPa": 0.8, "anions'_mean_polar_shift_A": 0.225, "effective_polar_frequency_per_cm": 269, "ions'_part_of_the_permittivity_33": {"linear": 33.6, "between fields of ±1 MV/cm": 33.9}, "with_the_ions_clamped": {"e33_C_per_m2": 0.59, "C33_GPa": 431}, "ions'_part_of_e33_C_per_m2": {"linear": -2.83, "between strains of ±0.5%": -2.82}}}, "tetragonal (P4₂/nmc)": {"mean_static_permittivity": {"r²SCAN+rVV10": 40.6, "r²SCAN": 46.1, "PBEsol": 44.7, "LDA": 38.0, "HSE06": 46.1}, "static_permittivity's_principal_values": {"r²SCAN+rVV10": [21.7, 43.7, 56.6], "r²SCAN": [22.1, 46.2, 70.0], "PBEsol": [24.1, 45.1, 64.9], "LDA": [24.1, 42.6, 47.5], "HSE06": [23.1, 43.2, 72.1]}, "mean_optical_permittivity": {"r²SCAN+rVV10": 5.16, "r²SCAN": 5.12, "PBEsol": 5.64, "LDA": 5.68, "HSE06": 4.74}, "gap_eV": {"r²SCAN+rVV10": 2.83, "r²SCAN": 2.88, "PBEsol": 2.53, "LDA": 2.41, "HSE06": 4.29}, "lattice_constants_A": {"r²SCAN+rVV10": [5.197, 5.09, 5.073], "r²SCAN": [5.221, 5.102, 5.085], "PBEsol": [5.175, 5.084, 5.063], "LDA": [5.105, 5.043, 5.021], "HSE06": [5.2, 5.092, 5.071]}, "share_of_Hf_and_Zr_with_eight_bonds_of_those_that_vacancies_allow": {"r²SCAN+rVV10": 0.86, "r²SCAN": 0.71, "PBEsol": 0.79, "LDA": 1.0, "HSE06": 0.75}, "no_value": {"r²SCAN+rVV10": "It's unstable against some strain, so nothing that rests on its stiffness is given."}, "what_explains_them_in_r²SCAN+rVV10": {"volume_per_cation_site_A3": 33.55, "density_g_per_cm3": 5.831, "by_element": {"Sc": {"coordination": 6.4, "bond_A": 2.169, "bader_charge_e": 2.15, "mean_born_charge_e": 4.12, "shift_against_O_pm_per_MV_per_cm": 2.91}, "Zr": {"coordination": 6.5, "bond_A": 2.143, "bader_charge_e": 2.7, "mean_born_charge_e": 5.47, "shift_against_O_pm_per_MV_per_cm": 2.03}, "V": {"coordination": 4.0, "bond_A": 1.744, "bader_charge_e": 2.32, "mean_born_charge_e": 4.88, "shift_against_O_pm_per_MV_per_cm": -0.12}, "O": {"coordination": 3.0, "bond_A": 2.093, "bader_charge_e": -1.32, "mean_born_charge_e": -2.67}}, "largest_shear_stress_that_the_held_shape_leaves_GPa": 0.3, "anions'_mean_tetragonal_shift_along_a_b_c_A": [0.28, 0.09, 0.0], "effective_polar_frequency_per_cm": 233, "ions'_part_of_the_permittivity_33": {"linear": 48.5, "between fields of ±1 MV/cm": 48.6}}}, "monoclinic (P2₁/c)": {"mean_static_permittivity": {"r²SCAN+rVV10": 21.7, "r²SCAN": 21.9, "PBEsol": 23.0, "LDA": 23.4, "HSE06": 21.1}, "static_permittivity's_principal_values": {"r²SCAN+rVV10": [16.6, 23.5, 25.0], "r²SCAN": [16.9, 23.3, 25.5], "PBEsol": [17.5, 24.7, 26.7], "LDA": [16.8, 24.8, 28.6], "HSE06": [16.3, 22.1, 24.9]}, "mean_optical_permittivity": {"r²SCAN+rVV10": 5.07, "r²SCAN": 5.01, "PBEsol": 5.54, "LDA": 5.64, "HSE06": 4.6}, "Hill_bulk_and_shear_moduli_GPa": {"r²SCAN+rVV10": [171, 81]}, "gap_eV": {"r²SCAN+rVV10": 2.19, "r²SCAN": 2.25, "PBEsol": 1.91, "LDA": 1.74, "HSE06": 3.59}, "lattice_constants_A": {"r²SCAN+rVV10": [5.327, 5.105, 5.182], "r²SCAN": [5.358, 5.126, 5.18], "PBEsol": [5.312, 5.098, 5.174], "LDA": [5.225, 5.05, 5.153], "HSE06": [5.348, 5.121, 5.158]}, "what_explains_them_in_r²SCAN+rVV10": {"angles_deg": [90.0, 90.0, 98.8], "volume_per_cation_site_A3": 34.82, "density_g_per_cm3": 5.619, "by_element": {"Sc": {"coordination": 6.1, "bond_A": 2.134, "bader_charge_e": 2.12, "mean_born_charge_e": 4.03, "shift_against_O_pm_per_MV_per_cm": 0.71}, "Zr": {"coordination": 6.6, "bond_A": 2.133, "bader_charge_e": 2.68, "mean_born_charge_e": 5.34, "shift_against_O_pm_per_MV_per_cm": 0.63}, "V": {"coordination": 4.3, "bond_A": 1.822, "bader_charge_e": 2.36, "mean_born_charge_e": 5.6, "shift_against_O_pm_per_MV_per_cm": 0.89}, "O": {"coordination": 3.2, "bond_A": 2.101, "bader_charge_e": -1.31, "mean_born_charge_e": -2.64}}, "largest_shear_stress_that_the_held_shape_leaves_GPa": 1.7, "effective_polar_frequency_per_cm": 337, "ions'_part_of_the_permittivity_33": {"linear": 18.2, "between fields of ±1 MV/cm": 18.2}}}}, "changes": {"from": "ZrO2, stress-free", "the polar phase's mean static permittivity": {"r²SCAN+rVV10": 7.2, "r²SCAN": 6.7, "PBEsol": 9.8, "LDA": 10.2, "HSE06": 6.5, "methods_agree_on_the_sign": "yes"}, "the polar phase's e33, in C/m²": {"r²SCAN+rVV10": -0.58, "r²SCAN": -0.32, "PBEsol": -0.73, "LDA": -0.52, "HSE06": -0.11, "methods_agree_on_the_sign": "yes"}, "the polar phase's d33 with its plane clamped, in pm/V": {"r²SCAN+rVV10": -2.03, "r²SCAN": -1.32, "PBEsol": -2.66, "LDA": -1.86, "HSE06": -0.72, "methods_agree_on_the_sign": "yes"}, "the tetragonal phase's mean static permittivity": {"r²SCAN+rVV10": -8.1, "r²SCAN": -10.7, "PBEsol": -6.8, "LDA": -2.2, "HSE06": -6.2, "methods_agree_on_the_sign": "yes"}, "the monoclinic phase's mean static permittivity": {"r²SCAN+rVV10": 1.9, "r²SCAN": 1.8, "PBEsol": 2.4, "LDA": 3.9, "HSE06": 1.9, "methods_agree_on_the_sign": "yes"}}, "r²SCAN+rVV10_structure_of_the_polar_phase": {"cell_A": [[10.596, 0.0, 0.0], [0.0, 10.075, 0.0], [0.0, 0.0, 10.151]], "fractional_positions": {"Sc": "0.9807 0.9899 0.9982; 0.4741 0.4965 0.4965", "Zr": "0.9835 0.9923 0.5016; 0.0176 0.7597 0.7508; 0.0127 0.7616 0.2518; 0.9858 0.4952 0.9941; 0.9902 0.4942 0.4978; 0.0102 0.2563 0.7460; 0.0138 0.2556 0.2457; 0.7648 0.9893 0.7532; 0.7668 0.9954 0.2482; 0.7375 0.7585 0.0060; 0.7313 0.7623 0.5010; 0.7641 0.4958 0.2493; 0.7381 0.2595 0.9984; 0.7361 0.2638 0.5035; 0.4881 0.9857 0.9943; 0.4882 0.9998 0.5067; 0.5040 0.7449 0.7387; 0.5141 0.7607 0.2523; 0.4877 0.4841 0.0157; 0.5116 0.2583 0.7572; 0.2623 0.9903 0.7528; 0.2577 0.9956 0.2421; 0.2355 0.7541 0.0023; 0.2382 0.7602 0.4983; 0.2681 0.4889 0.7571; 0.2618 0.4928 0.2550; 0.2274 0.2482 0.9998; 0.2360 0.2613 0.5038", "V": "0.7786 0.5007 0.7353; 0.5334 0.2485 0.2469", "O": "0.8614 0.8500 0.8725; 0.8846 0.8560 0.6245; 0.8619 0.8604 0.3754; 0.8817 0.8539 0.1254; 0.9344 0.5863 0.8115; 0.8181 0.5914 0.5853; 0.9283 0.5979 0.3282; 0.8204 0.5915 0.0724; 0.8453 0.3700 0.8585; 0.8935 0.3595 0.6164; 0.8569 0.3620 0.3704; 0.8932 0.3570 0.1148; 0.9242 0.0976 0.8272; 0.8173 0.0960 0.5787; 0.9306 0.0954 0.3291; 0.8195 0.0955 0.0794; 0.6104 0.8637 0.8714; 0.6337 0.8977 0.6238; 0.6124 0.8992 0.3742; 0.6363 0.8960 0.1212; 0.6929 0.6164 0.8153; 0.5724 0.6593 0.5709; 0.6808 0.6587 0.3272; 0.5750 0.6525 0.0813; 0.5962 0.3690 0.8959; 0.6596 0.3971 0.6510; 0.5983 0.3803 0.3755; 0.6457 0.3866 0.1318; 0.6694 0.1355 0.8450; 0.5727 0.1648 0.5805; 0.6836 0.1628 0.3237; 0.5691 0.1559 0.0990; 0.3612 0.8552 0.8743; 0.3875 0.8635 0.6239; 0.3634 0.8808 0.3733; 0.3891 0.8556 0.1223; 0.4369 0.5885 0.8365; 0.3249 0.6096 0.5962; 0.4225 0.6097 0.3317; 0.3200 0.5869 0.0779; 0.3567 0.3570 0.8915; 0.3900 0.3615 0.6375; 0.3422 0.3843 0.3970; 0.4087 0.3510 0.1582; 0.4290 0.0902 0.8261; 0.3228 0.0967 0.5756; 0.4422 0.1335 0.3251; 0.3247 0.0888 0.0701; 0.1140 0.8917 0.8757; 0.1373 0.8928 0.6245; 0.1112 0.8960 0.3748; 0.1387 0.8856 0.1277; 0.1779 0.6516 0.8314; 0.0699 0.6614 0.5723; 0.1778 0.6582 0.3291; 0.0680 0.6539 0.0774; 0.1056 0.3847 0.8749; 0.1398 0.3976 0.6255; 0.1040 0.3902 0.3720; 0.1428 0.3882 0.1237; 0.1787 0.1564 0.8216; 0.0684 0.1571 0.5746; 0.1867 0.1599 0.3246; 0.0731 0.1461 0.0814"}}, "notes_on_the_results": {"doubts": ["In HSE06 the polar cell lies 25% of the way from the pure phase to the tetragonal phase, so its piezoelectric constants can be far from an undistorted one's.", "In r²SCAN, PBEsol and HSE06 the tetragonal cell has distorted with the cell's own period, and only 71 to 79% of the Hf and Zr that could have eight bonds keep them. That can halve its permittivity. The other methods are in a less distorted form.", "In r²SCAN+rVV10 the tetragonal cell would deform if it were wholly free, so its permittivity is only that of a held cell. The other methods weren't tested for that."]}, "run_times": ["one phase's search with PET-MAD, and its r²SCAN+rVV10 relaxations in our DFT code, 6 runs (96 atoms): 141 to 772 s each on 8 vCPUs (AMD EPYC, Intel Xeon).", "r²SCAN+rVV10 relaxations and responses to fields and strains, for 3 phases, in our DFT code (96 atoms): 9,332 s on 16 vCPUs (Intel Xeon).", "the phases relaxed again in r²SCAN, in our DFT code, with steps from PET-MAD (96 atoms): 246 s on 8 vCPUs (Intel Xeon).", "r²SCAN relaxations and responses to fields and strains, for 3 phases, in our DFT code (96 atoms): 1,812 s on 16 vCPUs (Intel Xeon).", "the phases relaxed again in PBEsol, in our DFT code, with steps from PET-MAD (96 atoms): 155 s on 8 vCPUs (Intel Xeon).", "PBEsol relaxations and responses to fields and strains, for 3 phases, in our DFT code (96 atoms): 1,428 s on 16 vCPUs (AMD EPYC).", "the phases relaxed again in LDA, in our DFT code, with steps from PET-MAD (96 atoms): 185 s on 8 vCPUs (AMD EPYC).", "LDA relaxations and responses to fields and strains, for 3 phases, in our DFT code (96 atoms): 1,582 s on 16 vCPUs (Intel Xeon).", "HSE06 relaxations and responses to fields and strains, for 3 phases, in our DFT code (96 atoms): 15,440 s on 16 vCPUs (Intel Xeon)."]}